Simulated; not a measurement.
{"formula": "SrV2O6", "space_group": "C2/m", "property": "point defect", "of": {"defect": "F on O's site", "site": ["O", "4i", 0.3184, 0, 0.8488]}, "method": {"name": "HSE06 supercell at one k-point, with the atoms held where r²SCAN left them after a search in PBEsol, and corrected for its size", "program": "VASP 6.6.1, with our DFT code for the band gap and the permittivities, and pydefect 0.10.1 for the correction"}, "notes": ["Only the nearest neighbours are listed, so longer bonds may be left out.", "In such a compound of V, HSE06's gap may be too wide as well as too narrow, and the levels' depths err with it.", "The remaining notes are on the crystal's structure and ground state.", "In our tests on thirteen oxides of pentavalent V, the gap in r²SCAN was from 13% narrower than the measured one to 30% wider, and more often wider."], "caution": "Some of these results are doubtful; see the notes after them.", "values": {"host_band_gap_eV": 4.0, "stable_charges": [1, 0], "transition_levels": [{"charges": "+1/0", "above_valence_band_eV": 2.05, "below_conduction_band_eV": 1.95}]}, "structure": {"cell": {"a": 9.298, "b": 3.635, "c": 7.397, "beta": 109.35}, "sites": [["Sr", "2a", 0, 0, 0], ["V", "4i", 0.1858, 0, 0.6307], ["O", "4i", 0.0244, 0, 0.6794], ["O", "4i", 0.3019, 0, 0.4355], ["O", "4i", 0.3184, 0, 0.8488]], "relaxed_in": "r²SCAN", "starting_structure": "a calculated one from the Alexandria database"}, "ground_state": {"method": "r²SCAN", "program": "our DFT code", "energy_above_hull_meV_per_atom": 33, "magnetic_order": "none"}, "notes_on_the_results": {"notes": ["The perfect crystal gains by a distortion that a defect or a carrier set off in another calculation, so it is probably unstable at 0 K, and these numbers are for the undistorted form.", "Charges from +1 to −1 were calculated, in a supercell of 72 atoms whose images lie 9.8 Å apart. There, at one mean-value k-point, away from Γ, VASP relaxed eleven defect structures with PBEsol, and then, with r²SCAN, the best at each charge that the defect held. A relaxation stops, often at its first step in the second functional, once it is predicted to gain under 4 meV more in the first or 8 meV in the second, and that gain is counted. One that runs out of steps may have up to 50 meV left. The size correction (after Kumagai and Oba) uses a static permittivity of 9 to 32 by axis. Of three sites it is on the one that is lowest at a charge of +1, by 0.04 and 0.23 eV in PBEsol. Its other charges were started only there, and on another site its levels may differ.", "VASP then ran HSE06 on three of the defect's structures and on the perfect cell, with the atoms held. Those are the states that were stable in r²SCAN or might become so, and the hybrid hasn't tested any other charge. The valence-band top is the perfect cell's highest level, moved by r²SCAN's step from its k-point to the true top, and the gap of 4.0 eV is HSE06's by our DFT code.", "As the Fermi level rises through the gap, the defect's charge goes from +1 to 0. (+1/0) lies 2.05 eV above the valence-band top and 1.95 eV below the conduction-band bottom. No negative state was found to be stable in the gap.", "Counting from the valence-band top, the study from r²SCAN's energies, in the same gap, has (+1/0) at 2.48 eV.", "At a charge of +1, it has 1 V at 2.01 Å and 2 Sr at 2.39 Å, where O had 1 V at 1.67 Å and 2 Sr at 2.48 Å, and lies 0.3 Å off the site. At a charge of 0, with one unpaired electron and 76% of the atoms' spin on one V, it has 1 V at 2.00 Å and 2 Sr at 2.37 Å, where O had 1 V at 1.67 Å and 2 Sr at 2.48 Å.", "At a charge of −1 the extra electrons spread widely from each of the search's usual starting structures that settled in PBEsol, whose conduction band lies too low. A DX centre isn't ruled out.", "The remaining notes are on the crystal's structure and ground state.", "The crystal lies 33 meV per atom above another structure of this formula, a measured one (COD 1540209) in space group Pnma."], "on_the_method": {"known_error": "Twenty donors' levels were 0.13 eV from measured ones on average, but the eight deeper than 0.1 eV were 0.3 off and the worst 1.2."}}, "run_times": {"this_property": ["Our DFT code, r²SCAN single point (9 atoms, 100 k-points): 10 s on 4 vCPUs (Intel Xeon).", "Our DFT code, HSE06 single point with band energies (9 atoms, 100 k-points, bands at 2 k-points): 44 s on 16 vCPUs (AMD EPYC).", "Our DFT code, r²SCAN single point with band energies (9 atoms, 192 k-points, bands at 4 k-points): 12 s on 4 vCPUs (Intel Xeon).", "Our DFT code, r²SCAN DFPT Γ-point phonons, permittivity and Born charges with their ground state (9 atoms, 120 k-points, further k-points of its own for the field's response): 17 s on 16 vCPUs (AMD EPYC).", "pydefect, finite-size charge corrections, 16 runs: 2 to 4 s each on 4 vCPUs, summing to 38 s.", "Its runs, timed or not, include those on the perfect crystal, and the semilocal search for the defect's structures."]}}